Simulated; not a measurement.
{"formula": "BaDyFe2O5", "space_group": "Pmma", "property": "altermagnetism and spin splitting", "method": {"name": "r²SCAN+U (U = 2.5 eV on Fe)", "program": "our DFT code", "known_error": "Its classing of a given order agreed with a second analysis for all 137 antiferromagnets in our tests, so it is as sure as the calculated order and structure."}, "notes": ["These values belong to the calculated collinear order, which may well not be the real one, and another order would have others.", "The class leaves out the moments of the 4f electrons that are held in the core, and so holds only while those have no order of their own.", "The remaining notes are on the crystal's structure and ground state.", "Dy is calculated as trivalent, with its 4f electrons held in the core, so their moment and levels are left out. Its PAW file is pslibrary's, regenerated with an added f projector that was set by agreement with VASP.", "In our tests on oxides, the gap in r²SCAN with a U missed measured ones by 0.5 eV on average, and was about as often too wide as too narrow.", "r²SCAN+U can choose the wrong magnetic order, or give one to a crystal that really has none."], "caution": "The crystal's structure or ground state is in some doubt; see the notes after the results.", "values": {"is_altermagnet_without_4f_moments": false, "largest_spin_moment_within_a_sphere_without_4f_moments_μB": 3.73}, "structure": {"cell": {"a": 8.059, "b": 3.843, "c": 7.56}, "sites": [["Ba", "2a", 0, 0, 0], ["Dy", "2c", 0, 0, 0.5], ["Fe", "2f", 0.25, 0.5, 0.2554], ["Fe", "2f", 0.25, 0.5, 0.7306], ["O", "2e", 0.25, 0, 0.315], ["O", "2e", 0.25, 0, 0.6771], ["O", "2f", 0.25, 0.5, 0.0051], ["O", "4j", 0.0126, 0.5, 0.313]], "relaxed_in": "r²SCAN+U (U = 2.5 eV on Fe)", "starting_structure": "a measured one from the Crystallography Open Database"}, "ground_state": {"method": "r²SCAN+U", "program": "our DFT code", "energy_above_hull_meV_per_atom": 16, "magnetic_order_without_4f_moments": "antiferromagnetic"}, "notes_on_the_results": {"notes": ["In the calculated order, spins are opposed in all of the Fe1–Fe2 pairs at 3.59 Å and in all of the Fe1–Fe1 pairs at 3.84 Å. An element's sites are numbered as they come in the structure. The real crystal's pattern can be another.", "It isn't an altermagnet, since a translation takes one spin's atoms to the other's, which makes the two spins' bands the same at every k-point. None of the orders that were searched is one.", "The remaining notes are on the crystal's structure and ground state.", "The lowest calculated mixture of competing phases rests on the fitted energy of Fe, with which that metal's compounds are usually off by 0.1 eV for each of its atoms, and seldom by over 0.3. Alloys and other metal-rich compounds of Fe are left out in r²SCAN+U, and one of them might lower the mixture."]}}